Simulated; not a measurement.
{"formula": "HfRh3B", "space_group": "Pm-3m", "property": "shifts of the vibrations at Γ with pressure", "method": {"name": "harmonic modes at Γ, from force constants by perturbation theory in r²SCAN, in cells with 2% less and more volume, with the shape and atoms relaxed", "program": "The DFT code, with our own scripts for the modes and their slopes", "known_error": "In our only test on a metal, Sb, the slope was nearly twice the measured one, while in 14 insulators without moments, half of 62 measured slopes, all under 10 cm⁻¹ per GPa, were met within 0.4."}, "notes": ["A Grüneisen parameter is −d ln ν/d ln V, and a slope is that times the frequency over the bulk modulus, both at zero pressure and 0 K.", "In our tests, two codes' Grüneisen parameters differed by up to 0.15 for lines above 170 cm⁻¹, and mostly by up to 0.4 for those from 90 to 150, and none under 90 was compared. For a line near 90 cm⁻¹ that pressure softens fast, they were −5.9 and −4.4.", "In our tests on 20 non-magnetic metals in r²SCAN, 1.5 times the k-points along each axis changed the highest line's Grüneisen parameter by 3% or less in 18, and by 10 and 14% in the other two.", "The k-points can move a metal's low modes far: in our tests a denser mesh raised one by half in one metal, and made a large imaginary one real in another.", "The values leave out spin–orbit coupling."], "caution": "Some of these results are doubtful; see the notes after them.", "structure": {"cell": {"a": 4.096}, "sites": [["Hf", "1a", 0, 0, 0], ["Rh", "3c", 0, 0.5, 0.5], ["B", "1b", 0.5, 0.5, 0.5]], "relaxed_in": "r²SCAN", "starting_structure": "a calculated one from the Materials Project"}, "values": {"highest_mode_slope_cm-1_per_GPa": 5.0, "highest_mode_gruneisen_parameter": 2.13, "least_gruneisen_parameter_of_modes_from_50_cm-1": 1.6, "modes": [{"frequency_cm-1": 103, "symmetry": "T1u", "allowed_in": "infrared", "gruneisen_parameter": 4.0, "slope_cm-1_per_GPa": 1.7, "kinetic_energy_and_motion": "Hf 64%, Rh 36%"}, {"frequency_cm-1": 127, "symmetry": "T2u", "allowed_in": "neither Raman nor infrared", "gruneisen_parameter": 2.4, "slope_cm-1_per_GPa": 1.2, "kinetic_energy_and_motion": "Rh 100%"}, {"frequency_cm-1": 139, "symmetry": "T1u", "allowed_in": "infrared", "gruneisen_parameter": 1.6, "slope_cm-1_per_GPa": 0.9, "kinetic_energy_and_motion": "Rh 88%"}, {"frequency_cm-1": 563, "symmetry": "T1u", "allowed_in": "infrared", "gruneisen_parameter": 2.13, "slope_cm-1_per_GPa": 5.0, "kinetic_energy_and_motion": "B 85%; stretches Rh–B"}], "bulk_modulus_GPa": 243}, "ground_state": {"method": "r²SCAN", "program": "dft", "energy_above_hull_meV_per_atom": 43, "magnetic_order": "none"}, "notes_on_the_results": {"notes": ["If it's really a metal, free electrons largely hide the infrared lines.", "A separate calculation of its harmonic spectrum, by frozen waves, found no imaginary mode at its own wavevectors.", "The remaining notes are on the crystal's structure and ground state.", "The ground state's bands, in r²SCAN, touch or overlap only slightly, and that functional can close a real gap."]}, "run_times": {"this_property": ["r²SCAN relaxation in a fixed cell, 3 runs (5 atoms, 1,372 k-points, 1 step): 10 to 13 s each on 4 vCPUs (Intel Xeon), summing to 34 s.", "r²SCAN DFPT Γ-point phonons with their ground state, 3 runs (5 atoms, 1,372 k-points): 1.8 to 2.5 min each on 16 vCPUs, summing to 6.6 min.", "Together these used 1.8 vCPU-hours."]}}